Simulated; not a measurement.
{"formula": "Sr5Al3F19", "space_group": "I4/m", "property": "band gap", "method": {"name": "HSE06, without phonons or spin–orbit coupling, but for the values that name the coupling", "program": "dft"}, "notes": ["Coordinates of k are in the reciprocal axes of the conventional cell."], "values": {"band_gap_eV": 9.3, "gap_type": "indirect, but nearly direct", "valence_top_at": "zone-boundary point k = (0.5, 0.5, 0.5)", "conduction_bottom_at": "Γ", "least_direct_gap_eV": 9.32, "least_direct_gap_at": "Γ", "band_gap_with_spin_orbit_eV": 9.3}, "structure": {"cell": {"a": 14.052, "c": 7.151}, "sites": [["Sr", "4d", 0, 0.5, 0.25], ["Sr", "8h", 0.0544, 0.2178, 0], ["Sr", "8h", 0.2535, 0.4239, 0], ["Al", "4e", 0, 0, 0.2523], ["Al", "8h", 0.1788, 0.6593, 0], ["F", "2a", 0, 0, 0], ["F", "2b", 0, 0, 0.5], ["F", "8h", 0.0728, 0.3831, 0], ["F", "8h", 0.1151, 0.5476, 0], ["F", "8h", 0.2327, 0.2457, 0], ["F", "16i", 0.047, 0.8818, 0.2406], ["F", "16i", 0.0949, 0.7009, 0.1748], ["F", "16i", 0.1051, 0.2441, 0.3276]], "relaxed_in": "r²SCAN", "starting_structure": "a calculated one from the Materials Project"}, "ground_state": {"method": "r²SCAN", "program": "dft", "energy_above_hull_meV_per_atom": 12, "band_gap_eV": 7.94, "magnetic_order": "none"}, "notes_on_the_results": {"notes": ["Spin–orbit coupling doesn't change the gap in r²SCAN on this structure, and so is taken not to change HSE06's."], "on_the_method": {"known_error": "In our tests on 19 halides to which it gave over 6 eV, HSE06 was 2 eV narrower than the measured gap on average."}}, "run_times": {"this_property": ["HSE06 single point with band energies (54 atoms, 3×3×3 k-mesh, bands at 4 k-points): 93 s on 32 vCPUs (AMD EPYC).", "r²SCAN+SOC single point with band energies (54 atoms, 24 k-points, with a search for the band edges over many further k-points): 62 s on 16 vCPUs (AMD EPYC).", "Together these used 66 vCPU-minutes.", "Of these, the runs added for a study of the band edges with spin–orbit coupling (methods run: r²SCAN+SOC) used 17 vCPU-minutes.", "A calculation may also rest on runs that weren't added for it."]}}